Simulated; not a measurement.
{"formula": "La10Se19", "space_group": "P4_2/n", "property": "point defect", "of": {"defect": "La vacancy", "site": ["La", "8g", 0.0543, 0.1482, 0.8964]}, "method": {"name": "r²SCAN+rVV10 supercell at one k-point, searched from several starting structures in PBEsol, corrected for its size, and set against HSE06's band edges", "program": "VASP 6.6.1, with our DFT code for the band edges and the permittivity, and pydefect 0.10.1 for the correction"}, "notes": ["Charges from +3 to −3 were calculated, in a supercell of 58 atoms whose images lie 9.5 Å apart. There, at one mean-value k-point, away from Γ, VASP relaxed 21 defect structures with PBEsol, and then, with r²SCAN+rVV10, the best at each charge that the defect held. A relaxation stops, often at its first step in the second functional, once it is predicted to gain under 4 meV more in the first or 8 meV in the second, and that gain is counted. One that runs out of steps may have up to 50 meV left. The size correction (after Kumagai and Oba) uses a static permittivity of 16 to 29 by axis. Of three sites it is on the one that is lowest at a charge of +1, by 0.21 and 0.23 eV in PBEsol. Its other charges were started only there, and on another site its levels may differ.", "Two or more of the vacancy's holes can bond the anions around it in many ways, and the search began from few of those. In our tests on cations' vacancies a wider one lowered some states by over 1 eV, and changed the stable charges of 25 of 38, mostly by adding a positive one low in the gap. So at the charges that hold that many holes the energy may be too high, and a stable charge or a level may be missing or wrong. Whether a charge more positive than −2 is stable isn't known, since that turns on an energy that this method can't give.", "Only the nearest neighbours are listed, so longer bonds may be left out."], "caution": "Some of these results are doubtful; see the notes after them.", "structure": {"origin_choice": 2, "cell": {"a": 9.462, "c": 17.107}, "sites": [["La", "4e", 0.75, 0.25, 0.1153], ["La", "8g", 0.043, 0.1528, 0.3795], ["La", "8g", 0.0543, 0.1482, 0.8964], ["Se", "2a", 0.25, 0.25, 0.25], ["Se", "4e", 0.75, 0.25, 0.4341], ["Se", "8g", 0.028, 0.6786, 0.2504], ["Se", "8g", 0.0486, 0.1522, 0.0736], ["Se", "8g", 0.0525, 0.1488, 0.5631], ["Se", "8g", 0.0708, 0.6145, 0.7492]], "relaxed_in": "r²SCAN+rVV10", "starting_structure": "a calculated one from the Materials Project"}, "values": {"host_band_gap_eV": 1.05, "stable_charges": null, "transition_levels": [{"charges": "-2/-3", "above_valence_band_eV": null, "below_conduction_band_eV": null}], "formation_energy_with_fermi_level_at_valence_band_top_eV": {"-2": null, "-3": 3.33}, "formation_energy_with_fermi_level_in_mid_gap_eV": 1.75, "growth_for_these_energies": {"favours_the_defect": "most", "chemical_potentials_from_elements_at_0_K_eV": {"La": -5.48}, "in_equilibrium_with": ["solid LaSe₂ from the Materials Project"]}, "opposite_growth": {"chemical_potentials_from_elements_at_0_K_eV": {"La": -5.12}, "in_equilibrium_with": ["solid La₂Se₃ (structure by analogy)"], "adds_to_formation_energy_eV": 0.36}}, "ground_state": {"method": "r²SCAN+rVV10", "program": "our DFT code", "energy_above_hull_meV_per_atom": 0, "magnetic_order": "none"}, "notes_on_the_results": {"notes": ["Aligned by the mean electrostatic potential, HSE06's valence-band top lies 0.20 eV below r²SCAN+rVV10's, and its conduction-band bottom 0.06 eV above r²SCAN+rVV10's, whose gap is 0.79 eV with the supercell's settings. Unless it is said below, a deep level stays put while those edges move, so its depth changes by that edge's shift.", "The level (−2/−3) isn't settled: at a charge of −2, its hole might trap itself in so polar a crystal, and no distortion that would trap it was calculated. Whatever that state's energy, the charges −1 and −3 cross 0.33 eV above the valence-band top and 0.72 eV below the conduction-band bottom.", "At a charge of +1, one Se atom nearby moves 1.1 Å towards the site, and then has 1 Se at 2.40 Å. At a charge of −1, its 8 nearest Se (at first 3.03 to 3.22 Å away) move by up to 0.2 Å outwards and 0.1 Å inwards. At a charge of −3, its 8 nearest Se (at first 3.03 to 3.22 Å away) move by up to 0.1 Å outwards and 0.1 Å inwards.", "Much of the conduction-band bottom lies on La, whose 4f levels r²SCAN+rVV10 misplaces, so the defect's levels are less sure than usual. Not every starting structure settled in the search for a distortion that traps a hole at a charge of −1, so a lower state at a charge of 0 may have been missed.", "These further numbers aren't settled. States at a charge of 0 and −2 aren't counted, since a carrier might trap itself more deeply. If they are counted, then by r²SCAN+rVV10's own states, at +1, 0, −1, −2 and −3, the metastable (0/−1) lies 0.18 eV above the valence-band top, (−1/−2) lies 0.28 eV above the valence-band top and (−2/−3) lies 0.37 eV above the valence-band top.", "These numbers aren't settled, and are only for information. The charges that came out stable are +1, −1 and −3. With the Fermi level at the valence-band top, the formation energy came out at 2.17 eV at a charge of +1, 2.68 eV at −1 and 3.22 eV or less at −2. A bound isn't a run's energy, but that of the next charge with a weakly bound carrier added. Counted from the valence-band top, the runs put the level (+1/−1) at 0.25 eV and the level (−1/−3) at 0.33 eV.", "The remaining notes are on the crystal's structure and ground state.", "At its size, the gap in r²SCAN+rVV10 is typically 20 to 40% too narrow, by our tests, and can be under half the real one."], "on_the_method": {"known_error": "This sort of defect wasn't checked systematically, but donors' levels deeper than 0.1 eV were 0.4 eV from measured ones on average, and anion vacancies' 0.6 eV; formation energies were 0.5 eV off for Schottky and Frenkel pairs, nearly all in halides, and a like calculation of neutral oxygen vacancies was 0.8 eV off."}}, "run_times": {"this_property": ["Our DFT code, r²SCAN single point, 2 runs (58 atoms): 16 s (8 k-points) and 30 s (36 k-points) on 16 vCPUs (AMD EPYC).", "Our DFT code, r²SCAN single point with band energies, 6 runs (58 atoms, 18 k-points): from 30 s (bands at 4 k-points) to 71 s (bands at 25 k-points) on 16 vCPUs, summing to 5.2 min.", "Our DFT code, HSE06 single point with band energies (58 atoms, 4 k-points, bands at 2 k-points): 34 min on 32 vCPUs (AMD EPYC).", "Our DFT code, r²SCAN DFPT Γ-point phonons, permittivity and Born charges with their ground state (58 atoms, 18 k-points, further k-points of its own for the field's response): 15 min on 16 vCPUs (AMD EPYC).", "pydefect, finite-size charge corrections, 23 runs: 2 to 3 s each on 4 vCPUs (AMD EPYC), summing to 59 s.", "Its runs, timed or not, include those on the perfect crystal, and any on an element, but not those behind its hull of competing phases."]}}